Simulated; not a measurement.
{"formula": "Rb3Ag2NiCl9", "space_group": "P-3m1", "property": "electric field gradients and quadrupole couplings", "method": {"name": "r²SCAN+U+rVV10 (U = 2.4 eV on Ni)", "program": "our DFT code", "known_error": "In our tests on 74 crystals, none a known magnet or with a U, 83 quadrupole couplings lay typically 10% from the measured ones, but small ones can be far off, and in four salts with nearly degenerate d orbitals Fe's Mössbauer splittings were mostly 1.6 to 3 times too large."}, "notes": ["The gradients are for atoms at rest. Vzz is the tensor's principal value of largest size. A coupling is the size of eQVzz/h, for the isotope's tabulated quadrupole moment Q (Stone, IAEA, INDC(NDS)-0833, 2021). A site's number counts its element's sites in the structure's order.", "The gradient at Ni is less sure than the known error says. In our repeats of gradients over 0.3 × 10²¹ V/m² that passed our other checks, our DFT code's and VASP's sizes differed by over a quarter at 17 of 48 sites of Ni and 12 of 44 of Ir, against 4% of all others.", "The gradients are those of the magnetic state, whose order, uneven filling of the orbitals or slight distortion can give a site a gradient or an asymmetry that the structure's symmetry forbids. Where it makes a site's atoms differ, the largest is given. An NQR line leaves out the hyperfine field of that order, which would split it.", "The remaining notes are on the crystal's structure and ground state.", "r²SCAN+U+rVV10 can choose the wrong magnetic order, or give one to a crystal that really has none."], "caution": "Some of these results are doubtful; see the notes after them.", "values": {"sites": {"Rb1": {"Vzz_1e21_V_per_m2": -0.39, "asymmetry": 0.0, "isotope": "87Rb", "quadrupole_coupling_size_MHz": 1.26, "highest_NQR_line_MHz": 0.632}, "Rb2": {"Vzz_1e21_V_per_m2": 0.25, "asymmetry": 0.0, "isotope": "87Rb", "quadrupole_coupling_size_MHz": 0.81, "highest_NQR_line_MHz": 0.405}, "Ag": {"Vzz_1e21_V_per_m2": -0.25, "asymmetry": 0.0}, "Ni": {"Vzz_1e21_V_per_m2": -0.11, "asymmetry": 0.0, "isotope": "61Ni", "quadrupole_coupling_size_MHz": 0.413, "highest_NQR_line_MHz": 0.207}, "Cl1": {"Vzz_1e21_V_per_m2": 22.3, "asymmetry": 0.01, "Vzz_axis": "towards a neighbouring Ag", "isotope": "35Cl", "quadrupole_coupling_size_MHz": 44.0, "highest_NQR_line_MHz": 22.0}, "Cl2": {"Vzz_1e21_V_per_m2": 17.9, "asymmetry": 0.01, "Vzz_axis": "along its bonds to Ag and Ni", "isotope": "35Cl", "quadrupole_coupling_size_MHz": 35.3, "highest_NQR_line_MHz": 17.6}}}, "structure": {"cell": {"a": 7.04, "c": 8.64}, "sites": [["Rb", "1a", 0, 0, 0], ["Rb", "2d", "1/3", "2/3", 0.3371], ["Ag", "2d", "1/3", "2/3", 0.8283], ["Ni", "1b", 0, 0, 0.5], ["Cl", "3e", 0.5, 0, 0], ["Cl", "6i", 0.1598, 0.8402, 0.66]], "relaxed_in": "r²SCAN+U+rVV10 (U = 2.4 eV on Ni)", "starting_structure": "a calculated one from the Alexandria database"}, "ground_state": {"method": "r²SCAN+U+rVV10", "program": "our DFT code", "energy_above_hull_meV_per_atom": 32, "magnetic_order": "antiferromagnetic"}, "notes_on_the_results": {"notes": ["By Löwdin's projections, Cl1's p orbital along the axis of Vzz holds 1.63 electrons, and the two across it 1.96 each on average; Cl2's p orbital along the axis of Vzz holds 1.70 electrons, and the two across it 1.96 each on average. These counts move charge from anions to cations, so they compare only between sites with like neighbours, and to about 0.03 electron. In our tests such counts followed large changes of a gradient, but not always those of about 10%.", "At Rb1, Rb2, Ag and Ni, a coarser mesh of k-points may change the gradient by up to a quarter, or by 0.04 × 10²¹ V/m² where it is small.", "The remaining notes are on the crystal's structure and ground state.", "The electrons with a U may settle in several states, and this is the lowest that a search found in this cell.", "The ground state's Fermi level lies about 0.5 eV below a gap of about 1.6 eV, with 4 holes between them for every 30 atoms.", "The crystal comes out as a metal with its U, which suits insulators: a U favours moments, and an order of charges or orbitals that would open a gap can be missed."]}, "run_times": {"this_property": ["Our DFT code, r²SCAN+U+rVV10 single point with electric field gradients, 2 runs (30 atoms, spin-polarised): 96 s (72 k-points) and 1.9 min (144 k-points) on 16 vCPUs (Intel Xeon).", "Our DFT code, r²SCAN+U+rVV10 single point (30 atoms, 144 k-points, spin-polarised): 2.0 min on 16 vCPUs (Intel Xeon).", "Together these used 89 vCPU-minutes."]}}